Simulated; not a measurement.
{"formula": "Rb3RuCl7", "space_group": "P4/mbm", "property": "relaxed structure and formation energy", "method": {"name": "r²SCAN+rVV10", "program": "dft"}, "notes": ["A learned potential took the relaxation's first steps, and DFT finished it. No distortion of lower symmetry was looked for, except any that an order of spins or orbitals brings, so the crystal may be unstable against one.", "The hull is built from a list of measured and predicted phases of these elements, in the same method. Most of those were relaxed by a learned potential and then loosely by DFT, which in a few left the potential's cell as it was.", "In our tests the cohesive energies of 22 transition metals missed by 0.4 eV per atom on average, and a compound carries its elements' errors in proportion.", "A label such as Rb1 counts that element's sites, in the structure's order.", "The formation energy is relative to bcc Rb, hcp Ru and Cl₂ molecules.", "Our list of phases has no other structure of this formula, so none was compared.", "Its gap is called direct or indirect in the zone of the magnetic cell, which is twice as large as the crystal's primitive cell and folds its bands.", "Without a U, the gap in r²SCAN+rVV10 of a compound with moments on an open d shell can be several times too narrow.", "The calculation leaves out spin–orbit coupling, which is strong on Ru, and can change or remove the moments, and with them the order and any gap.", "r²SCAN+rVV10 can choose the wrong magnetic order, or give one to a crystal that really has none."], "structure": {"cell": {"a": 9.655, "c": 6.799}, "sites": [["Rb", "2a", 0, 0, 0], ["Rb", "4h", 0.1767, 0.6767, 0.5], ["Ru", "2d", 0, 0.5, 0], ["Cl", "2b", 0, 0, 0.5], ["Cl", "4g", 0.1713, 0.6713, 0], ["Cl", "8k", 0.3807, 0.8807, 0.2433]], "relaxed_in": "r²SCAN+rVV10", "before_relaxation": {"source": "a calculated one from the Alexandria database", "space_group": "P4/mbm", "cell": {"a": 9.955, "c": 6.977}, "sites": [["Rb", "2a", 0, 0, 0], ["Rb", "4h", 0.1773, 0.6773, 0.5], ["Ru", "2d", 0, 0.5, 0], ["Cl", "2b", 0, 0, 0.5], ["Cl", "4g", 0.1672, 0.6672, 0], ["Cl", "8k", 0.3832, 0.8832, 0.2397]]}}, "values": {"formation_energy_eV_per_atom": -1.66, "energy_above_hull_meV_per_atom": 46, "cohesive_energy_eV_per_atom": 3.33, "band_gap_eV": 0.46, "gap_is_direct": true, "least_direct_gap_eV": 0.46, "density_g_per_cm3": 3.17, "volume_Å3_per_atom": 28.81, "magnetic_order": "antiferromagnetic", "kind_of_order_is_decided_in_this_method": true, "net_moment_μB_per_formula_unit": 0.0, "dimensions_of_bonding": 3, "is_polar": false, "nearest_neighbours_Å": {"Ru–Cl": 2.32, "Rb–Cl": 3.29}, "neighbours": {"Rb1": "6 Cl (2 at 3.40 and 4 at 3.58 Å) [RbCl₆ octahedron; 8 more Cl at 4.19 Å]", "Rb2": "10 Cl at 3.29 to 3.56 Å", "Ru": "6 Cl (4 at 2.32 and 2 at 2.34 Å) [RuCl₆ octahedron]", "Cl1": "6 Rb (2 at 3.40 and 4 at 3.56 Å)", "Cl2": "1 Ru at 2.34 Å and 4 Rb (2 at 3.40 and 2 at 3.58 Å)", "Cl3": "1 Ru at 2.32 Å and 3 Rb (1 at 3.29 and 2 at 3.39 Å)"}, "lowest_mixture_of_other_formulas": [{"formula": "Rb2RuCl6", "space_group": "I4/mmm", "share_of_atoms": 0.818, "formation_energy_eV_per_atom": -1.579, "structure_is_by_analogy": true}, {"formula": "RbCl", "space_group": "Pm-3m", "share_of_atoms": 0.182, "formation_energy_eV_per_atom": -2.282, "structure_is_from": "the Materials Project"}], "energy_above_that_mixture_meV_per_atom": 46}, "notes_on_the_results": {"notes": ["The RbCl in the mixture lies 5 meV per atom below its usual form, which is in space group Fm-3m (COD 9009736)."], "on_the_method": {"known_error": "On compounds with a large volume per atom in our tests, it missed measured formation enthalpies by 0.06 eV per atom and volumes by 1.7% on average. Its competing phases and elements may have used any of our builds. Put on one zero, their energies agreed within 0.13 meV per atom in nine of ten, but about one magnetic run in fifty ended in another state."}}, "run_times": {"relaxation_and_ground_state": ["The learned potential PET-MAD, first guess at the structure, which DFT may not use (22 atoms): 10 s on 4 vCPUs (AMD EPYC).", "r²SCAN+rVV10 single point, 3 runs (22 atoms): from 22 s (24 k-points, light settings) to 48 s (16 k-points, spin-polarised) on 4 vCPUs (Intel Xeon), summing to 1.8 min.", "r²SCAN+rVV10 single point, 10 runs (spin-polarised): from 13 s (22 atoms, 24 k-points, light settings) to 50 s (44 atoms, 36 k-points) on 16 vCPUs (Intel Xeon), summing to 3.9 min.", "r²SCAN+rVV10 relaxation (22 atoms, 45 k-points, spin-polarised, 5 steps): 28 s on 16 vCPUs (Intel Xeon).", "r²SCAN+rVV10 single point with band energies, 2 runs (44 atoms, 36 k-points, spin-polarised): 31 s (bands at 4 k-points) and 73 s (bands at 29 k-points) on 16 vCPUs (Intel Xeon).", "Together these used 1.8 vCPU-hours."]}}